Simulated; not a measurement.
{"formula": "Cs2PbGeBr6", "space_group": "Fm-3m", "property": "refractive index and optical absorption", "method": {"name": "r²SCAN with spin–orbit coupling, by independent particles, with the shift that would give HSE06's gap without the coupling, and without excitons, local fields or phonons", "program": "dft", "known_error": "In our tests it missed 15 measured gaps of compounds of Tl, Pb or Bi by 0.4 eV on average, mostly too low, and eight refractive indices were 4% too high."}, "notes": ["Each transition is smeared by 0.1 eV, which limits how well an onset is placed.", "If this is a halide perovskite, its gap with the coupling is far too narrow: in our tests by 0.5 eV with germanium, and in static cubic cells by 1.1 to 2.1 with tin and 1.5 with lead.", "The remaining notes are on the crystal's structure and ground state.", "Without spin–orbit coupling, the gap in r²SCAN+rVV10 of a compound of Pb, Bi or Po can be far wider than the real one, as it is in PbTe and Bi₂Te₃.", "With spin–orbit coupling a gap in r²SCAN+rVV10 is usually too narrow, so it needn't be nearer the real one than the gap without."], "caution": "Some of these results are doubtful; see the notes after them.", "values": {"refractive_index_at_long_wavelengths": 2.42, "electronic_permittivity": 5.85, "refractive_index_at_589_nm": 2.76, "abbe_number": null, "onset_of_direct_absorption_at_1_per_μm_eV": 0.86, "onset_above_band_gap_eV": 0.14, "onset_of_direct_absorption_at_10_per_μm_eV": 2.12, "direct_absorption_at_589_nm_per_μm": 9.8, "efficiency_of_an_ideal_solar_cell_0.5_μm_thick_by_direct_absorption_percent": 20.0}, "structure": {"cell": {"a": 11.365}, "sites": [["Cs", "8c", 0.25, 0.25, 0.25], ["Pb", "4a", 0, 0, 0], ["Ge", "4b", 0.5, 0.5, 0.5], ["Br", "24e", 0.2588, 0, 0]], "relaxed_in": "r²SCAN+rVV10", "starting_structure": "a calculated one from the Alexandria database"}, "ground_state": {"method": "r²SCAN+rVV10", "program": "dft", "energy_above_hull_meV_per_atom": 22, "magnetic_order": "none"}, "notes_on_the_results": {"notes": ["Every transition is moved up by 0.26 eV, which without the coupling would make the least direct gap 1.49 eV, as in HSE06. The coupling narrows r²SCAN's least direct gap by 0.78 eV, to 0.46 eV, which the shift makes 0.72 eV. It narrows r²SCAN's band gap by 0.78 eV, and the same change turns the 1.49 eV in HSE06 into 0.72 eV.", "Up to 8 eV, the mean ε₂, smoothed by 0.1 eV, has peaks of 5.3 at 3.2 eV and 4.5 at 4.4 eV.", "Light of 589 nm lies above the direct gap, so the index there is the real part of a complex one, which we haven't tested and which can change fast with the wavelength. The index doesn't rise from 656 nm to 486, where it is 2.68 and 2.51, so it has no Abbe number.", "Sunlight (AM1.5G) offers 59.7 mA/cm² above the band gap of 0.72 eV, of which a film 500 nm thick on a mirror, with no reflection at its front, absorbs 49.8. With only the radiative loss of a perfect absorber with that gap, a film's efficiency would be 20.0%.", "Without the coupling, by the same functional and shift, absorption would reach 1 per μm at 1.53 eV, which is 0.04 eV above its band gap of 1.49 eV; at 589 nm the absorption would be 6.1 per μm and the index 2.63; a film's efficiency would be 30.3%."]}, "run_times": {"this_property": ["r²SCAN single point, 2 runs (10 atoms): 5 s (3×3×3 k-mesh) and 6 s (5×5×5 k-mesh) on 4 vCPUs (Intel Xeon).", "r²SCAN single point with band energies, 2 runs (10 atoms, 3×3×3 k-mesh): 6 s (bands at 2 k-points) and 11 s (bands at 22 k-points) on 4 vCPUs (Intel Xeon).", "HSE06 single point (10 atoms, 4×4×4 k-mesh): 22 s on 16 vCPUs (Intel Xeon).", "r²SCAN+SOC single point with band energies (10 atoms, 3×3×3 k-mesh, with a search for the band edges over many further k-points): 7 s on 16 vCPUs (Intel Xeon).", "r²SCAN+SOC ground state and band symmetries (10 atoms, 4×4×4 k-mesh): 42 s on 16 vCPUs (Intel Xeon).", "r²SCAN+SOC single point with independent-particle optics (10 atoms, 4×4×4 k-mesh, 20×20×20 k-mesh for the optics, 214 bands): 5.6 min on 16 vCPUs (Intel Xeon).", "r²SCAN single point with independent-particle optics (10 atoms, 4×4×4 k-mesh, 20×20×20 k-mesh for the optics, 107 bands): 49 s on 16 vCPUs (Intel Xeon).", "r²SCAN single point with independent-particle optics (10 atoms, 4×4×4 k-mesh, 107 bands, k·p interpolation between the k-points): 42 s on 4 vCPUs (Intel Xeon).", "Together these used 2.1 vCPU-hours."]}}